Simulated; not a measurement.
{"series": "Core levels after adsorption of SiCl4 on AlN(0001)", "what_changes": "how the surface is ended", "about": "These values are gathered from the members' own records, and the series may have further members that aren't given here. A pair of members is compared in the methods that have both. The methods disagree on it if two put it in opposite orders, each by more than any stated margin, and it's otherwise too close to tell if one is within that margin. Signs are counted likewise. A percentage is null where the mean size is within the margin. Agreement between methods doesn't show that they're right.", "quantities": [{"quantity": "Si 2p3/2 binding energy from the clean face's vacuum level, in eV", "methods_and_checks": ["Plane-wave PAW DFT in VASP 6.6.1, as the difference of total energies with and without a core hole, corrected on a surface for the hole's periodic images. Each functional takes the same structure, which r²SCAN+rVV10 in our DFT code relaxed, mostly from a learned potential's proposal. Each element's binding energies are tied to one measured line, so the functionals' agreement on their size shows little, and it's their changes between members that test them. The runs have a frozen core, and on our test molecules r²SCAN's 2p shifts of Al, Si, P and S were on average 6 to 7% larger than all-electron PySCF's, by up to 0.6 eV, and some metals' were off by as large a share or more. A small shift whose initial- and final-state parts nearly cancel can be off by a larger one. A member with unlike atoms of an element gives the sort that its note names. Unless the quantity names an element, that atom can be of another element from one member to the next, as the one that binds comes first. Outside metals each face has its own zero, its vacuum level, so a change of binding energy between faces includes that of their potentials, and spectra wouldn't show it as it stands. Members can differ in their site and coverage, and their own records have the known errors."], "members": [{"member": "AlN(0001), with three F for every four top Al atoms", "note": "2p3/2 of Si in SiCl4, bonded to 4 Cl, and to F of the surface; its own record has a doubt; its sort is unchecked against measurements", "r²SCAN": 111.11, "HSE06": 111.29, "PBEsol": 110.79}, {"member": "AlN(0001), with OH on three in four of the top Al atoms and H₂O on the rest", "note": "2p3/2 of Si in SiCl4, bonded to 4 Cl, and to O of the surface; its own record has a doubt; its sort is unchecked against measurements", "r²SCAN": 108.0, "HSE06": 108.09, "PBEsol": 107.76}], "agreement": {"margin": 0.1, "all methods": {"on_each_member's_sign": {"agree": 2, "disagree": 0}, "on_each_pair's_order": {"agree": 1, "disagree": 0}}, "HSE06 against r²SCAN": {"on_each_member's_sign": {"agree": 2, "disagree": 0}, "on_each_pair's_order": {"agree": 1, "disagree": 0}, "mean_difference": 0.135, "mean_absolute_difference_as_percent_of_the_mean_size": 0.1, "mean_absolute_difference_in_changes_between_members_as_percent_of_their_mean_size": 2.9}, "PBEsol against r²SCAN": {"on_each_member's_sign": {"agree": 2, "disagree": 0}, "on_each_pair's_order": {"agree": 1, "disagree": 0}, "mean_difference": -0.28, "mean_absolute_difference_as_percent_of_the_mean_size": 0.3, "mean_absolute_difference_in_changes_between_members_as_percent_of_their_mean_size": 2.6}}}, {"quantity": "shift from free SiCl4's Si bonded to 4 Cl, in eV", "methods_and_checks": ["Plane-wave PAW DFT in VASP 6.6.1, as the difference of total energies with and without a core hole, corrected on a surface for the hole's periodic images. Each functional takes the same structure, which r²SCAN+rVV10 in our DFT code relaxed, mostly from a learned potential's proposal. Each element's binding energies are tied to one measured line, so the functionals' agreement on their size shows little, and it's their changes between members that test them. The runs have a frozen core, and on our test molecules r²SCAN's 2p shifts of Al, Si, P and S were on average 6 to 7% larger than all-electron PySCF's, by up to 0.6 eV, and some metals' were off by as large a share or more. A small shift whose initial- and final-state parts nearly cancel can be off by a larger one. A member with unlike atoms of an element gives the sort that its note names. Unless the quantity names an element, that atom can be of another element from one member to the next, as the one that binds comes first. Outside metals each face has its own zero, its vacuum level, so a change of binding energy between faces includes that of their potentials, and spectra wouldn't show it as it stands. Members can differ in their site and coverage, and their own records have the known errors."], "members": [{"member": "AlN(0001), with three F for every four top Al atoms", "note": "2p3/2 of Si in SiCl4, bonded to 4 Cl, and to F of the surface; counted from free SiCl4's Si bonded to 4 Cl; its own record has a doubt; its sort is unchecked against measurements", "r²SCAN": 0.91, "HSE06": 1.01, "PBEsol": 0.8}, {"member": "AlN(0001), with OH on three in four of the top Al atoms and H₂O on the rest", "note": "2p3/2 of Si in SiCl4, bonded to 4 Cl, and to O of the surface; counted from free SiCl4's Si bonded to 4 Cl; its own record has a doubt; its sort is unchecked against measurements", "r²SCAN": -2.2, "HSE06": -2.19, "PBEsol": -2.23}], "agreement": {"margin": 0.1, "all methods": {"on_each_member's_sign": {"agree": 2, "disagree": 0}, "on_each_pair's_order": {"agree": 1, "disagree": 0}}, "HSE06 against r²SCAN": {"on_each_member's_sign": {"agree": 2, "disagree": 0}, "on_each_pair's_order": {"agree": 1, "disagree": 0}, "mean_difference": 0.055, "mean_absolute_difference_as_percent_of_the_mean_size": 3.5, "mean_absolute_difference_in_changes_between_members_as_percent_of_their_mean_size": 2.9}, "PBEsol against r²SCAN": {"on_each_member's_sign": {"agree": 2, "disagree": 0}, "on_each_pair's_order": {"agree": 1, "disagree": 0}, "mean_difference": -0.07, "mean_absolute_difference_as_percent_of_the_mean_size": 4.5, "mean_absolute_difference_in_changes_between_members_as_percent_of_their_mean_size": 2.6}}}, {"quantity": "Cl 2p3/2 binding energy from the clean face's vacuum level, in eV", "methods_and_checks": ["Plane-wave PAW DFT in VASP 6.6.1, as the difference of total energies with and without a core hole, corrected on a surface for the hole's periodic images. Each functional takes the same structure, which r²SCAN+rVV10 in our DFT code relaxed, mostly from a learned potential's proposal. Each element's binding energies are tied to one measured line, so the functionals' agreement on their size shows little, and it's their changes between members that test them. The runs have a frozen core, and on our test molecules r²SCAN's 2p shifts of Al, Si, P and S were on average 6 to 7% larger than all-electron PySCF's, by up to 0.6 eV, and some metals' were off by as large a share or more. A small shift whose initial- and final-state parts nearly cancel can be off by a larger one. A member with unlike atoms of an element gives the sort that its note names. Unless the quantity names an element, that atom can be of another element from one member to the next, as the one that binds comes first. Outside metals each face has its own zero, its vacuum level, so a change of binding energy between faces includes that of their potentials, and spectra wouldn't show it as it stands. Members can differ in their site and coverage, and their own records have the known errors."], "members": [{"member": "AlN(0001), with three F for every four top Al atoms", "note": "2p3/2 of Cl in SiCl4, bonded to Si, and to Al of the surface; the mean of 2 at 206.03 and 1 at 207.05 in r²SCAN; its own record has a doubt; its sort is unchecked against measurements", "r²SCAN": 206.37, "HSE06": 206.41, "PBEsol": 206.33}, {"member": "AlN(0001), with OH on three in four of the top Al atoms and H₂O on the rest", "note": "2p3/2 of Cl in SiCl4, bonded to Si; the mean of 2 at 203.32 and 2 at 204.20 in r²SCAN; its own record has a doubt; its sort is unchecked against measurements", "r²SCAN": 203.76, "HSE06": 203.74, "PBEsol": 203.79}], "agreement": {"margin": 0.1, "all methods": {"on_each_member's_sign": {"agree": 2, "disagree": 0}, "on_each_pair's_order": {"agree": 1, "disagree": 0}}, "HSE06 against r²SCAN": {"on_each_member's_sign": {"agree": 2, "disagree": 0}, "on_each_pair's_order": {"agree": 1, "disagree": 0}, "mean_difference": 0.01, "mean_absolute_difference_as_percent_of_the_mean_size": 0.0, "mean_absolute_difference_in_changes_between_members_as_percent_of_their_mean_size": 2.3}, "PBEsol against r²SCAN": {"on_each_member's_sign": {"agree": 2, "disagree": 0}, "on_each_pair's_order": {"agree": 1, "disagree": 0}, "mean_difference": -0.005, "mean_absolute_difference_as_percent_of_the_mean_size": 0.0, "mean_absolute_difference_in_changes_between_members_as_percent_of_their_mean_size": 2.7}}}, {"quantity": "shift from free SiCl4's Cl bonded to Si, in eV", "methods_and_checks": ["Plane-wave PAW DFT in VASP 6.6.1, as the difference of total energies with and without a core hole, corrected on a surface for the hole's periodic images. Each functional takes the same structure, which r²SCAN+rVV10 in our DFT code relaxed, mostly from a learned potential's proposal. Each element's binding energies are tied to one measured line, so the functionals' agreement on their size shows little, and it's their changes between members that test them. The runs have a frozen core, and on our test molecules r²SCAN's 2p shifts of Al, Si, P and S were on average 6 to 7% larger than all-electron PySCF's, by up to 0.6 eV, and some metals' were off by as large a share or more. A small shift whose initial- and final-state parts nearly cancel can be off by a larger one. A member with unlike atoms of an element gives the sort that its note names. Unless the quantity names an element, that atom can be of another element from one member to the next, as the one that binds comes first. Outside metals each face has its own zero, its vacuum level, so a change of binding energy between faces includes that of their potentials, and spectra wouldn't show it as it stands. Members can differ in their site and coverage, and their own records have the known errors."], "members": [{"member": "AlN(0001), with three F for every four top Al atoms", "note": "2p3/2 of Cl in SiCl4, bonded to Si, and to Al of the surface; the mean of 2 at -0.68 and 1 at 0.34 in r²SCAN; counted from free SiCl4's Cl bonded to Si; its own record has a doubt; its sort is unchecked against measurements", "r²SCAN": -0.34, "HSE06": -0.31, "PBEsol": -0.36}, {"member": "AlN(0001), with OH on three in four of the top Al atoms and H₂O on the rest", "note": "2p3/2 of Cl in SiCl4, bonded to Si; the mean of 2 at -3.40 and 2 at -2.51 in r²SCAN; counted from free SiCl4's Cl bonded to Si; its own record has a doubt; its sort is unchecked against measurements", "r²SCAN": -2.95, "HSE06": -2.98, "PBEsol": -2.91}], "agreement": {"margin": 0.1, "all methods": {"on_each_member's_sign": {"agree": 2, "disagree": 0}, "on_each_pair's_order": {"agree": 1, "disagree": 0}}, "HSE06 against r²SCAN": {"on_each_member's_sign": {"agree": 2, "disagree": 0}, "on_each_pair's_order": {"agree": 1, "disagree": 0}, "mean_difference": 0.0, "mean_absolute_difference_as_percent_of_the_mean_size": 1.8, "mean_absolute_difference_in_changes_between_members_as_percent_of_their_mean_size": 2.3}, "PBEsol against r²SCAN": {"on_each_member's_sign": {"agree": 2, "disagree": 0}, "on_each_pair's_order": {"agree": 1, "disagree": 0}, "mean_difference": 0.01, "mean_absolute_difference_as_percent_of_the_mean_size": 1.8, "mean_absolute_difference_in_changes_between_members_as_percent_of_their_mean_size": 2.3}}}]}